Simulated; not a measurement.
{"formula": "SnSe2", "space_group": "P6_3mc", "property": "phonon spectrum", "method": {"name": "harmonic phonons by finite displacements in r²SCAN+rVV10", "program": "The DFT code for the forces and phonopy 4.13 for the interpolation, with our own scripts for the force constants and sums", "known_error": "In our tests of r²SCAN on insulators without moments, the highest optical frequency at Γ, without any longitudinal shift, was typically 1.3% from the measured one (91 crystals) and the entropy at 298 K 1.2% (62), with nine in ten within about 6 and 4%, but one soft polar mode was 30% too low."}, "notes": ["The force constants are from frozen waves at 8 distinct wavevectors, on a superlattice that is at least 15 Å across.", "The LO–TO splitting is from Born charges and ε∞ found by perturbation theory with r²SCAN.", "The sums over the modes are given whether or not the crystal survives to each temperature, and leave out anharmonicity and thermal expansion.", "An instability between the calculated wavevectors could be missed, as could a weak one to a uniform strain.", "The Debye temperature is that of a Debye spectrum with the same mean frequency, and can lie far from the usual one, which rests on the sound waves.", "The dispersion's lines are in the reciprocal axes of the conventional cell, and run from Γ up to the wave that doubles the primitive cell. A point with * is interpolated, which is least sure for the lowest branches, and can make a real mode imaginary. At ζ = 0 the longitudinal modes have their shift for that direction.", "The values leave out spin–orbit coupling."], "caution": "The crystal's structure or ground state is in some doubt; see the notes after the results.", "values": {"has_imaginary_modes": false, "highest_frequency_cm-1": 259, "optical_frequencies_at_gamma_cm-1": [23, 23, 38, 112, 112, 118, 118, 148, 148, 152, 152, 187, 188, 251, 259], "frequencies_at_zone_boundary_cm-1": {"A": [16, 16, 16, 16, 27, 27, 115, 115, 115, 115, 150, 150, 150, 150, 188, 188, 259, 259], "M": [61, 63, 74, 76, 105, 116, 128, 132, 150, 152, 157, 161, 177, 178, 181, 182, 222, 225], "L": [62, 62, 75, 75, 111, 111, 130, 130, 151, 151, 159, 159, 179, 179, 180, 180, 224, 224]}, "dispersion_cm-1": {"(ζ, 0, 0)": {"ζ = 0": [0, 0, 0, 23, 23, 37, 112, 112, 118, 118, 148, 152, 152, 187, 188, 212, 251, 259], "ζ = 1/8*": [15, 31, 33, 38, 54, 57, 113, 119, 131, 133, 148, 152, 169, 184, 189, 213, 236, 242], "ζ = 1/4": [36, 41, 55, 59, 95, 98, 111, 119, 152, 155, 156, 159, 172, 176, 192, 196, 216, 225], "ζ = 3/8*": [51, 59, 69, 73, 106, 117, 119, 125, 156, 158, 159, 161, 174, 176, 178, 181, 221, 225], "ζ = 1/2": [61, 63, 74, 76, 105, 116, 128, 132, 150, 152, 157, 161, 177, 178, 181, 182, 222, 225]}, "(ζ, ζ, 0)": {"ζ = 0": [0, 0, 0, 23, 23, 37, 112, 112, 118, 118, 148, 152, 152, 187, 188, 212, 251, 259], "ζ = 1/6*": [38, 43, 74, 76, 98, 102, 129, 132, 138, 138, 165, 168, 172, 174, 198, 201, 205, 212], "ζ = 1/4": [55, 59, 101, 103, 115, 119, 133, 136, 146, 147, 166, 168, 169, 170, 190, 193, 202, 203], "ζ = 1/3*": [66, 66, 113, 115, 115, 117, 146, 150, 150, 156, 158, 158, 164, 164, 193, 195, 195, 197], "ζ = 1/2": [61, 63, 74, 76, 105, 116, 128, 132, 150, 152, 157, 161, 177, 178, 181, 182, 222, 225]}, "(0, 0, ζ)": {"ζ = 0": [0, 0, 0, 23, 23, 37, 112, 112, 118, 118, 148, 148, 152, 152, 187, 188, 259, 259], "ζ = 1/8*": [4, 4, 7, 22, 22, 37, 112, 112, 118, 118, 148, 148, 152, 152, 187, 188, 259, 259], "ζ = 1/4*": [8, 8, 14, 21, 21, 35, 113, 113, 117, 117, 148, 148, 151, 151, 187, 188, 259, 259], "ζ = 3/8*": [12, 12, 19, 19, 21, 31, 114, 114, 116, 116, 149, 149, 151, 151, 188, 188, 259, 259], "ζ = 1/2": [16, 16, 16, 16, 27, 27, 115, 115, 115, 115, 150, 150, 150, 150, 188, 188, 259, 259]}}, "density_of_states": {"bin_width_cm-1": 20, "percent_of_modes": [0, 4, 7, 8, 5, 11, 10, 13, 19, 10, 8, 3, 1]}, "mean_frequency_cm-1": 138, "mean_frequency_by_element_cm-1": {"Sn": 129, "Se": 142}, "debye_temperature_of_the_mean_frequency_K": 264, "widest_gap_cm-1": 0, "zero_point_energy_meV_per_atom": 25.6, "vibrational_free_energy_meV_per_atom": {"50 K": 25, "100 K": 20, "200 K": -4, "298 K": -38, "600 K": -187, "1000 K": -445}, "vibrational_entropy_J_per_K_mol_atoms": {"50 K": 5.2, "100 K": 14.6, "200 K": 28.9, "298 K": 38.3, "600 K": 55.3, "1000 K": 68.0}, "isochoric_heat_capacity_J_per_K_mol_atoms": {"50 K": 9.1, "100 K": 17.9, "200 K": 22.8, "298 K": 23.9, "600 K": 24.7, "1000 K": 24.8}, "isochoric_specific_heat_at_298_K_J_per_g_K": 0.259, "mean_on_site_force_constant_N_per_m": {"Sn": 145, "Se": 104}, "rms_displacement_along_one_axis_at_298_K_Å": {"Sn": 0.11, "Se": 0.11}, "rms_displacement_along_one_axis_at_0_K_Å": {"Sn": 0.039, "Se": 0.043}, "rms_displacement_by_axis_at_298_K_Å": {"Sn": {"c": 0.146, "perpendicular to c": 0.087}, "Se": {"c": 0.124, "perpendicular to c": 0.101}}}, "measured": ["Measured on SnSe2 (1T, CdI2-type, P-3m1): Debye temperature 180 K (powder, calorimetric, low-temperature heat capacity).", "Measured on SnSe2 (P-3m1): heat capacity 76.7 J/(mol K), or 25.567 J/(K·mol of atoms) (298.15 K).", "Measured on SnSe2 (P-3m1): heat capacity 76.7 J/(mol K), or 25.6 J/(K·mol of atoms) (298.15 K).", "Measured on SnSe2 (P-3m1): heat capacity 76.7 J/(mol K) (298.15 K).", "Measured on SnSe2 (P-3m1): standard entropy 118 J/(mol K), or 39.33 J/(K·mol of atoms) (298 K).", "Measured on SnSe2 (P-3m1): standard entropy 118 J/(mol K) (298 K)."], "structure": {"cell": {"a": 3.825, "c": 12.457}, "sites": [["Sn", "2b", "1/3", "2/3", 0], ["Se", "2a", 0, 0, 0.1267], ["Se", "2b", "1/3", "2/3", 0.3735]], "relaxed_in": "r²SCAN+rVV10", "starting_structure": "a calculated one from the Alexandria database"}, "ground_state": {"method": "r²SCAN+rVV10", "program": "dft", "energy_above_hull_meV_per_atom": 0, "magnetic_order": "none"}, "notes_on_the_results": {"notes": ["The optical frequencies at Γ are without the shift of the longitudinal modes, which takes none above the highest.", "The zone's boundary is listed only where a wave doubles the cell. The softest mode there has 56% of its kinetic energy on Se and 44% on Sn, and moves the atoms mostly perpendicular to c.", "The spectrum has no gap wider than 6 cm⁻¹.", "The remaining notes are on the crystal's structure and ground state.", "At its size, the gap in r²SCAN+rVV10 is typically 20 to 40% too narrow, by our tests, and can be under half the real one."]}, "run_times": {"this_property": ["r²SCAN+rVV10 single point (6 atoms, 576 k-points): 28 s on 4 vCPUs (AMD EPYC).", "r²SCAN+rVV10 single point, 9 runs: from 22 s (6 atoms, 576 k-points) to 44 s (12 atoms, 288 k-points) on 16 vCPUs, summing to 4.6 min.", "r²SCAN+rVV10 single point, 34 runs: from 23 s (12 atoms, 288 k-points) to 4.6 min (24 atoms, 144 k-points) on 16 vCPUs, summing to 54 min.", "r²SCAN DFPT permittivity and Born charges with their ground state (6 atoms, 192 k-points, 576-point k-mesh for the density and further k-points of its own for the field's response): 1.7 min on 4 vCPUs (AMD EPYC).", "phonopy, phonon spectrum and thermal properties from given force constants (6 atoms): 2 s on 4 vCPUs (AMD EPYC).", "phonopy, phonon density of states from given force constants (6 atoms): 2 s on 4 vCPUs (AMD EPYC).", "phonopy, phonon dispersion from given force constants (6 atoms): 2 s on 4 vCPUs (AMD EPYC).", "Together these used 16 vCPU-hours."]}}